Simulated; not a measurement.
{"formula": "C22H18CuLu2N2O18", "space_group": "P-1", "property": "one free layer's structure and bands, and the energy to peel it off the crystal", "method": {"name": "r²SCAN+rVV10, with HSE06 for the gap that is marked so", "program": "dft", "known_error": "Layers with moments or a Hubbard U are all but untested against measurement, and in our tests of r²SCAN+rVV10 on others its exfoliation energies lay within the wide scatter of measurements for three crystals and 35% under the one measurement for a fourth, the gaps of 11 monolayers were on average a fifth narrower than tunnelling spectra give on a substrate (which itself narrows them), and the ionisation energies of three dichalcogenides were within 0.15 eV of the usual values on a substrate, so that with the narrow gaps their affinities came out 0.4 to 0.6 eV too large, while wide-gap BN's ionisation energy was 1.5 eV too small. Those tests were all without HSE06."}, "notes": ["Here k is in the reciprocal vectors of the layer's cell.", "The layer's values leave out spin–orbit coupling.", "The free layer keeps the order of spins that it has within the crystal, and no other was tried.", "The shortest contact between the crystal's layers is H–H.", "The layer was relaxed with about 14 Å of vacuum between its images, keeping its symmetry, and wasn't tested for distortions or unstable vibrations. Its cell is converged to about 0.3% by its stress, with any steps made between relaxations in fixed cells.", "The space group and the ground state are the bulk crystal's, as are the sizes of the errors in the later notes, though their warnings about the method hold for the layer too.", "The remaining notes are on the crystal's structure and ground state.", "r²SCAN binds monovalent Cu in oxides too weakly against divalent Cu and the metal, by about 0.1 eV for each Cu atom in our test against measurement. So it makes Cu₂O unstable against CuO and Cu, though the real one is stable.", "Without a U, the gap in r²SCAN+rVV10 of a compound with moments on an open d shell can be several times too narrow.", "r²SCAN+rVV10 can choose the wrong magnetic order, or give one to a crystal that really has none."], "caution": "Some of these results are doubtful; see the notes after them.", "values": {"exfoliation_energy_meV_per_Å2": 18.0, "exfoliation_energy_meV_per_atom": 25, "layer_band_gap_eV": 1.98, "layer_gap_is_direct": false, "layer_least_direct_gap_within_one_spin_eV": 2.26, "layer_valence_top_at": "k = (0.5, −0.5)", "layer_conduction_bottom_at": "k = (0, 0.5)", "layer_band_gap_hse06_eV": 4.01, "layer_ionisation_energy_eV": 5.37, "layer_electron_affinity_eV": 3.39, "layer_magnetic_order": "ferromagnetic", "layer_net_moment_μB_per_formula_unit": 1.0, "layer_thickness_between_outermost_nuclei_Å": 8.38, "layer_strain_when_freed_percent": {"least": -1.4, "greatest": 1.5}, "layer_spacing_in_the_crystal_Å": 7.2, "shortest_contact_between_layers_Å": 2.27}, "structure": {"free_layer": {"layer_group_in_its_standard_setting": "p-1", "cell": {"a": 6.533, "b": 13.414, "gamma": 98.82}, "columns": ["element", "x", "y", "height_Å", "moment_within_its_sphere_μB"], "atoms": [["N", 0.2547, 0.9825, -1.142, 0.05], ["N", 0.7453, 0.0175, 1.142, 0.05], ["H", 0.4098, 0.4935, -4.192, 0.0], ["H", 0.5513, 0.3919, -3.999, 0.0], ["H", 0.7829, 0.56, -3.955, 0.0], ["H", 0.0214, 0.0616, -3.819, 0.0], ["H", 0.7432, 0.9252, -3.037, 0.0], ["H", 0.6488, 0.5958, -2.537, 0.0], ["H", 0.3517, 0.0954, -2.493, 0.0], ["H", 0.3073, 0.6076, -0.901, 0.0], ["H", 0.3728, 0.7222, -0.509, 0.0], ["H", 0.6272, 0.2778, 0.509, 0.0], ["H", 0.6927, 0.3924, 0.901, 0.0], ["H", 0.6483, 0.9046, 2.493, 0.0], ["H", 0.3512, 0.4042, 2.537, 0.0], ["H", 0.2568, 0.0748, 3.037, 0.0], ["H", 0.9786, 0.9384, 3.819, 0.0], ["H", 0.2171, 0.44, 3.955, 0.0], ["H", 0.4487, 0.6081, 3.999, 0.0], ["H", 0.5902, 0.5065, 4.192, 0.0], ["Lu", 0.0575, 0.3683, -0.605, 0.0], ["Lu", 0.9425, 0.6317, 0.605, 0.0], ["Cu", 0.5, 0.0, 0.0, 0.67], ["C", 0.5046, 0.4569, -3.501, 0.0], ["C", 0.6933, 0.5319, -3.072, 0.0], ["C", 0.0443, 0.0156, -2.96, 0.0], ["C", 0.8907, 0.94, -2.524, 0.0], ["C", 0.3677, 0.4206, -2.331, 0.0], ["C", 0.2271, 0.0355, -2.235, 0.0], ["C", 0.8319, 0.4799, -2.199, 0.0], ["C", 0.9204, 0.8834, -1.386, 0.0], ["C", 0.7424, 0.8031, -0.975, 0.0], ["C", 0.1079, 0.908, -0.708, 0.0], ["C", 0.8366, 0.1352, -0.615, 0.0], ["C", 0.1635, 0.8648, 0.615, 0.0], ["C", 0.8921, 0.092, 0.708, 0.0], ["C", 0.2576, 0.1969, 0.975, 0.0], ["C", 0.0796, 0.1166, 1.386, 0.0], ["C", 0.1681, 0.5201, 2.199, 0.0], ["C", 0.7729, 0.9645, 2.235, 0.0], ["C", 0.6323, 0.5794, 2.331, 0.0], ["C", 0.1093, 0.06, 2.524, 0.0], ["C", 0.9557, 0.9844, 2.96, 0.0], ["C", 0.3067, 0.4681, 3.072, 0.0], ["C", 0.4954, 0.5431, 3.501, 0.0], ["O", 0.8826, 0.3976, -2.556, 0.0], ["O", 0.2928, 0.3292, -2.206, 0.0], ["O", 0.3213, 0.4848, -1.479, 0.0], ["O", 0.672, 0.0919, -1.164, 0.06], ["O", 0.9535, 0.2066, -1.131, 0.01], ["O", 0.8957, 0.5177, -1.073, 0.0], ["O", 0.5691, 0.8302, -0.875, 0.0], ["O", 0.7773, 0.7134, -0.861, 0.0], ["O", 0.2594, 0.6649, -0.455, 0.0], ["O", 0.7406, 0.3351, 0.455, 0.0], ["O", 0.2227, 0.2866, 0.861, 0.0], ["O", 0.4309, 0.1698, 0.875, 0.0], ["O", 0.1043, 0.4823, 1.073, 0.0], ["O", 0.0465, 0.7934, 1.131, 0.01], ["O", 0.328, 0.9081, 1.164, 0.06], ["O", 0.6787, 0.5152, 1.479, 0.0], ["O", 0.7072, 0.6708, 2.206, 0.0], ["O", 0.1174, 0.6024, 2.556, 0.0]], "relaxed_in": "r²SCAN+rVV10"}, "bulk_crystal": {"cell": {"a": 6.441, "b": 7.844, "c": 12.94, "alpha": 102.75, "beta": 91.58, "gamma": 101.37}, "sites": [["N", "2i", 0.2158, 0.8909, 0.0504], ["H", "2i", 0.0033, 0.9457, 0.3653], ["H", "2i", 0.0799, 0.6302, 0.9804], ["H", "2i", 0.1083, 0.2247, 0.2963], ["H", "2i", 0.1444, 0.8242, 0.2715], ["H", "2i", 0.1585, 0.2982, 0.4211], ["H", "2i", 0.2175, 0.8918, 0.5152], ["H", "2i", 0.3802, 0.9946, 0.4275], ["H", "2i", 0.3271, 0.2722, 0.8338], ["H", "2i", 0.3647, 0.5113, 0.0613], ["Lu", "2i", 0.4283, 0.5751, 0.6475], ["Cu", "1a", 0, 0, 0], ["C", "2i", 0.0869, 0.8349, 0.3505], ["C", "2i", 0.0734, 0.3322, 0.6487], ["C", "2i", 0.2124, 0.7166, 0.0319], ["C", "2i", 0.2707, 0.873, 0.4351], ["C", "2i", 0.2702, 0.9173, 0.7745], ["C", "2i", 0.3518, 0.1997, 0.1193], ["C", "2i", 0.3733, 0.6535, 0.0746], ["C", "2i", 0.3743, 0.0107, 0.1123], ["C", "2i", 0.3884, 0.7226, 0.4151], ["C", "2i", 0.4559, 0.0422, 0.8437], ["C", "2i", 0.4574, 0.2252, 0.8653], ["O", "2i", 0.0893, 0.9222, 0.8045], ["O", "2i", 0.1367, 0.3626, 0.5603], ["O", "2i", 0.153, 0.4391, 0.7342], ["O", "2i", 0.2038, 0.2206, 0.0598], ["O", "2i", 0.2215, 0.2863, 0.3525], ["O", "2i", 0.3087, 0.8243, 0.6864], ["O", "2i", 0.4491, 0.671, 0.3244], ["O", "2i", 0.4235, 0.6424, 0.4875], ["O", "2i", 0.4779, 0.3269, 0.1787]], "relaxed_in": "r²SCAN+rVV10", "starting_structure": "a measured one from the Crystallography Open Database"}}, "ground_state": {"method": "r²SCAN+rVV10", "program": "dft", "energy_above_hull_meV_per_atom": 154, "magnetic_order": "ferromagnetic", "kind_of_order_is_decided_in_this_method": false}, "notes_on_the_results": {"notes": ["The edges of the layer's gap belong to opposite spins.", "Where the edges lie is less sure than the gap, since other valleys may come close.", "In HSE06, by the DFT code, at the same positions and without spin–orbit coupling, the layer's gap is 4.01 eV. The crystal's gap in HSE06 is 4.12 eV.", "The remaining notes are on the crystal's structure and ground state.", "The magnetic order is undecided, since the lowest states are too close to rank with confidence.", "The gap depends on the order: in r²SCAN+rVV10 and on the same k-points, another state, with opposed spins and no net moment, has a gap that is 0.06 eV wider."]}, "run_times": {"this_property": ["r²SCAN+rVV10 single point, 7 runs (63 atoms, spin-polarised): from 29 s (32 k-points) to 56 s (8 k-points, cell with vacuum) on 16 vCPUs (AMD EPYC), summing to 4.7 min.", "r²SCAN+rVV10 relaxation in a fixed cell, 7 runs (63 atoms, spin-polarised): from 95 s (8 k-points, cell with vacuum, 8 steps) to 2.8 min (8 k-points, cell with vacuum, 13 steps) on 16 vCPUs (AMD EPYC), summing to 14 min.", "r²SCAN+rVV10 single point with band energies, 2 runs (63 atoms, 8 k-points, spin-polarised, cell with vacuum): 3.4 min (bands at 52 k-points) and 3.5 min (bands at 72 k-points) on 16 vCPUs (AMD EPYC).", "HSE06 single point with band energies, 2 runs (63 atoms, spin-polarised): 84 s (18 k-points, bands at 6 k-points) and 1.9 min (4 k-points, bands at 2 k-points, cell with vacuum) on 32 vCPUs (AMD EPYC).", "Together these used 8.6 vCPU-hours."]}}